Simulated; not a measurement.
{"formula": "YMgRh4Sb2", "space_group": "R-3m", "property": "plasma frequency and Fermi velocity", "method": {"name": "r²SCAN", "program": "The DFT code and BoltzTraP2 26.3.1", "known_error": "In our tests on 28 metals, its plasma frequencies missed the measured ones by 13% in the median and were mostly too high, most of all in the magnets Fe and FeSn, at 1.7 and 2.6 times the measured."}, "notes": ["BoltzTraP2 interpolated the bands from 438 irreducible k-points. The sums over the Fermi surface are at 300 K, without spin–orbit coupling. The plasma frequency is Drude's, unscreened. All electrons are taken to have one mean free path λ, which isn't calculated. Correlations that make electrons heavier are left out."], "structure": {"cell": {"a": 4.442, "c": 24.512}, "sites": [["Y", "3a", 0, 0, 0], ["Mg", "3b", 0, 0, 0.5], ["Rh", "6c", 0, 0, 0.1312], ["Rh", "6c", 0, 0, 0.3983], ["Sb", "6c", 0, 0, 0.245]], "relaxed_in": "r²SCAN", "starting_structure": "a calculated one from the Alexandria database"}, "values": {"plasma_frequency_eV": 4.08, "rms_fermi_velocity_1e5_m_per_s": 4.55, "resistivity_times_mean_free_path_1e-16_ohm_m2": 15.8, "lowest_plasma_frequency_eV": 3.67, "highest_plasma_frequency_eV": 4.27, "resistivity_times_mean_free_path_along_best_axis_1e-16_ohm_m2": 15.4, "resistivity_times_mean_free_path_along_worst_axis_1e-16_ohm_m2": 16.6}, "ground_state": {"method": "r²SCAN", "program": "dft", "energy_above_hull_meV_per_atom": 77, "magnetic_order": "none"}, "notes_on_the_results": {"notes": ["The plasma frequency is 4.27 eV in the ab plane and 3.67 along c, with a root mean square of 4.08. On their own k-mesh, these sums have 0.54 states per eV and atom at the Fermi level.", "The resistivity times λ is 15.4 × 10⁻¹⁶ Ω m² in the ab plane and 16.6 along c, with a harmonic mean of 15.8."]}, "run_times": {"this_property": ["r²SCAN single point with band energies (8 atoms, 392 k-points, bands at 66 k-points): 14 s on 4 vCPUs (AMD EPYC).", "r²SCAN single point with band energies, 4 runs (8 atoms, 392 k-points): from 9 s (bands at 169 k-points) to 13 s (bands at 320 k-points) on 16 vCPUs (AMD EPYC), summing to 46 s.", "BoltzTraP2, band interpolation and Boltzmann transport, 3 runs (8 atoms, 5 bands): from 8 s (169 irreducible k-points) to 10 s (66 irreducible k-points) on 4 vCPUs (AMD EPYC), summing to 26 s.", "Together these used 15 vCPU-minutes."]}}